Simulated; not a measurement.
{"material": "amorphous Ti₄₆Ta₃₂Nb₂₂ oxide", "family": "optical oxide films and glasses", "design": {"base": "Ti", "second": "Ta", "second_percent": 32, "third": "Nb", "third_percent": 22, "fourth": null, "fourth_percent": 0}, "nominal_atomic_percent": {"Nb": 6.73, "O": 69.42, "Ta": 9.79, "Ti": 14.07}, "method": "The learned potential PET-MAD-S 1.6 cooled 6 melts of about 99 atoms (starting temperature 4100 to 4200 K) at 89 to 93 K/ps, with its pressure corrected to DFT's, to 45% of their starting temperature, and then to 300 K in a few ps. r²SCAN+rVV10 then relaxed each glass's atoms and volume at 0 K. Springs kept the hot anions from pairing. So fast a quench leaves more disorder than a real glass has, and the composition may really crystallise or unmix. VASP then calculated the cells in r²SCAN+rVV10 at one k-point, without spin. A cell counts as relaxed if no force is over 0.15 eV/Å. A learned potential proposes how the ions follow a strain or a field, and directions in which it slides are pinned. That can leave one cell's modulus a fifth too high. The moduli are Voigt's averages, an upper bound. Neighbours are counted within 1.32 times the cation's usual distance to its three nearest anions, and their means are over the cations. The mean bond length averages each kind of bond's median. The formation energy is from the elements' crystals and molecules, whose runs had their own cutoff and k-meshes, with no correction. The electrons' responses are plain r²SCAN's. The spectrum is of independent electrons on a finer mesh, with the empty bands raised by HSE06's shift. Tauc's line is fitted where α is 30,000 to 200,000 per cm, and no gap is given where it ends well below the cells' lowest transitions. The index is at 633 nm, from ε∞ in a finite field, with that spectrum's dispersion.", "check_against_measurements": {"summary": "Against measurements on dense films and bulk glasses of oxides and oxynitrides, this method's mean error, and its root-mean-square error in a change, were: density 1% low and 5% (45 cases); Young's modulus 18% low and 21% (29 cases); index 1% high and 3% (34 cases); dielectric constant κ 3% low and 37% (76 cases); Tauc gap 13% low and 23% (31 cases, and 1 with no value). Over amorphous materials of all sorts, they were 1% high and 2% for 50 bond lengths, and 1% high and 13% for 53 coordination numbers. No formation energy or thermal conductivity was compared.", "properties": {"density": {"bar": "met", "least_change_taken_as_resolved": "12%"}, "Young's modulus": {"bar": "missed, with an error in a change of 21% (23% among films), against a bar of 11% and 64% for predicting no change", "least_change_taken_as_resolved": "26%"}, "refractive index": {"bar": "missed, with an error in a change of 4.1% among films, against a bar of 3.5% and 19% for predicting no change", "least_change_taken_as_resolved": "7%"}, "dielectric constant κ": {"bar": "missed, with an error in a change of 37% (45% among films), against a bar of 15% and 90% for predicting no change", "least_change_taken_as_resolved": "57%"}, "Tauc gap": {"bar": "missed, with an error in a change of 23%, against a bar of 9% and 39% for predicting no change", "least_change_taken_as_resolved": "26%"}, "mean bond length": {"bar": "missed, with an error in a change of 2.7% among films, against a bar of 2% and 22% for predicting no change", "least_change_taken_as_resolved": "4%"}, "mean coordination number": {"bar": "missed, with an error in a change of 13% (15% among films), against a bar of 10% and 69% for predicting no change", "least_change_taken_as_resolved": "17%"}}}, "density_g_per_cm3": {"mean": 5.345, "standard_error": 0.059, "cells": 6}, "youngs_modulus_gpa": {"mean": 92.29, "standard_error": 2.601, "cells": 6}, "refractive_index": {"mean": 2.263, "standard_error": 0.005, "cells": 4}, "static_dielectric_constant": {"mean": 25.315, "standard_error": 1.169, "cells": 4}, "tauc_gap_ev": {"mean": 4.122, "standard_error": 0.048, "cells": 4}, "mean_coordination": {"mean": 5.475, "standard_error": 0.015, "cells": 6}, "mean_bond_length_angstrom": {"mean": 1.942, "standard_error": 0.002, "cells": 6}, "formation_energy_ev_per_atom": {"mean": -3.083, "standard_error": 0.006, "cells": 6}, "reuss_lower_bound_on_youngs_modulus_gpa": 79.657, "neighbours": {"Nb": {"O": {"number": 5.675, "median_distance_angstrom": 1.969}}, "O": {"Nb": {"number": 0.552, "median_distance_angstrom": 1.969}, "Ta": {"number": 0.798, "median_distance_angstrom": 1.962}, "Ti": {"number": 1.061, "median_distance_angstrom": 1.913}}, "Ta": {"O": {"number": 5.655, "median_distance_angstrom": 1.962}}, "Ti": {"O": {"number": 5.253, "median_distance_angstrom": 1.913}}}, "spectrum": {"note": "Near and below the gap it includes the defect states that so fast a quench leaves.", "photon_energy_ev": [3.1, 3.6, 4.1, 4.6, 5.1, 5.6, 6.1, 6.6, 7.1], "epsilon_2": [0.0, 0.0, 0.047, 0.941, 3.293, 5.575, 6.2, 6.141, 5.75]}, "notes_on_the_results": {"remarks": ["HSE06's highest filled and lowest empty levels at Γ, which may be a defect's, lie 4.17, 4.40, 3.95, 4.03 eV apart in the cells. It puts the six levels on each side of the gap 1.14 eV further apart, on average, than r²SCAN does.", "Tauc's line is fitted to the cells' mean r²SCAN spectrum of independent electrons, raised by that much, where α is 30,000 to 200,000 cm⁻¹. α first reaches 10,000 cm⁻¹ at 4.25 eV and 100,000 cm⁻¹ at 4.70 eV.", "The cells' own indices are 2.268, 2.275, 2.261, 2.250, and those cells' mean density is 5.402 g/cm³."]}, "run_times": ["melt and quench on the learned potential PET-MAD-S 1.6 (with VASP's single points, to correct its pressure), 6 runs (98 to 102 atoms): 8,139 to 9,187 s each on 4 vCPUs (AMD EPYC).", "r²SCAN+rVV10 relaxation in VASP, 6 runs (98 to 102 atoms): 542 to 2,193 s each on 16 vCPUs (AMD EPYC).", "r²SCAN response to a field in VASP, 4 runs (98 atoms): 1,245 to 1,957 s each on 16 vCPUs (AMD EPYC, Intel Xeon).", "r²SCAN+rVV10 force constants in VASP, 4 runs (98 atoms): 517 to 1,216 s each on 16 vCPUs (AMD EPYC, Intel Xeon).", "r²SCAN+rVV10 elastic constants in VASP, 6 runs (98 to 102 atoms): 1,155 to 1,770 s each on 16 vCPUs (AMD EPYC).", "HSE06 levels in VASP, 4 runs (98 atoms): 267 to 743 s each on 16 vCPUs (AMD EPYC).", "r²SCAN optical spectrum in VASP, 4 runs (98 atoms): 898 to 1,152 s each on 16 vCPUs (AMD EPYC)."]}